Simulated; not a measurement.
{"formula": "Ba4As2S", "space_group": "I-42d", "property": "band gap under pressure", "method": {"name": "r²SCAN+rVV10, from cells of slightly less and more volume with the shape and atoms relaxed, at 0 K", "program": "dft", "known_error": "In our tests of r²SCAN on nine mostly stiff crystals without moments, the gap's dE/d ln V was on average 1.0 eV from the measured one and its dE/dP 7 meV per GPa, though a soft crystal's error per GPa can be many times that."}, "notes": ["The remaining notes are on the crystal's structure and ground state.", "The gap in r²SCAN+rVV10 is typically 20 to 30% too narrow, by our tests."], "structure": {"cell": {"a": 9.819, "c": 9.806}, "sites": [["Ba", "16e", 0.0692, 0.1837, 0.3083], ["As", "8d", 0.3729, 0.25, 0.125], ["S", "4a", 0, 0, 0]], "relaxed_in": "r²SCAN+rVV10", "starting_structure": "a guess, made by putting other elements into another crystal's structure, and relaxing or resizing it with learned potentials"}, "values": {"gap_slope_with_pressure_meV_per_GPa": -50.2, "gap_slope_with_log_volume_eV": 1.74, "least_direct_gap_slope_with_log_volume_eV": 1.53, "hydrostatic_bulk_modulus_GPa": 34.7}, "ground_state": {"method": "r²SCAN+rVV10", "program": "dft", "energy_above_hull_meV_per_atom": 0, "band_gap_eV": 1.43, "magnetic_order": "none"}, "notes_on_the_results": {"notes": ["With 2% less and more volume (steps of 0.02 in ln V), and the shape and atoms relaxed, the pressure changes by +0.73 and −0.66 GPa, which is a bulk modulus of 34.7 GPa. Each 1% of volume changes a by 0.31% and c by 0.38%.", "The r²SCAN+rVV10 gap changes by −36 meV when squeezed and by +34 meV when stretched, so dE/d ln V is 1.74 eV and dE/dP is −50.2 meV per GPa.", "The least direct gap changes by −31 meV when squeezed and by +30 meV when stretched, so its dE/d ln V is 1.53 eV and its dE/dP is −44.1 meV per GPa."]}, "run_times": {"this_property": ["r²SCAN+rVV10 relaxation in a fixed cell, 5 runs (14 atoms, 5×5×5 k-mesh): from 13 s (1 step) to 26 s (4 steps) on 16 vCPUs (AMD EPYC), summing to 1.7 min.", "r²SCAN+rVV10 single point with band energies, 3 runs (14 atoms, 3×3×3 k-mesh, bands at 29 k-points): 12 to 14 s each on 16 vCPUs (AMD EPYC), summing to 39 s.", "Together these used 37 vCPU-minutes."]}}